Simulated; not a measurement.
{"formula": "Na2CO3", "space_group": "P6_3/mmc", "property": "infrared spectrum", "method": {"name": "r²SCAN, from the harmonic vibrations at Γ and the Born charges", "program": "dft", "known_error": "In our tests of r²SCAN on 200 measured infrared and Raman lines of 41 crystals, half of the frequencies were within 1.6% and nine in ten within 7%, soft ones worst, but no intensity was compared with a measurement."}, "notes": ["By symmetry, the optical modes are A1g + E1g + 4E2g, seen in Raman spectra alone; 3A2u + 4E1u, seen in infrared spectra alone; and A2g + 3B1g + B1u + 2B2u + 2E2u, seen in neither.", "Only a few kinds of bond are examined in naming a mode's motion, so it may also stretch others.", "The lines are at their harmonic, transverse frequencies, and a negative one is imaginary. Stability away from Γ wasn't calculated. Intensities are areas, averaged over directions and for a mole of the formula as it's written. A relative one has the largest as 100, and is null where symmetry forbids the line. Brackets give the direction of the field that is absorbed. Only the main shares of the kinetic energy are given.", "The remaining notes are on the crystal's structure and ground state.", "A real form can lie above another if it is made at high pressure or temperature. DFT can also misrank two forms, as r²SCAN puts rutile above anatase, and hcp Co above bcc.", "The gap in r²SCAN is typically 20 to 30% too narrow, by our tests."], "caution": "Some of these results are doubtful; see the notes after them.", "structure": {"cell": {"a": 5.216, "c": 6.132}, "sites": [["Na", "2a", 0, 0, 0], ["Na", "2c", "1/3", "2/3", 0.25], ["C", "2d", "1/3", "2/3", 0.75], ["O", "6h", 0.809, 0.618, 0.25]], "relaxed_in": "r²SCAN", "starting_structure": "a calculated one from the Materials Project"}, "values": {"infrared_active_lines": 7, "strongest_line_cm-1": null, "as_calculated_for_the_unstable_structure": {"strongest_line_cm-1": 1462, "its_intensity_km_per_mol": 2225, "total_intensity_km_per_mol": 2849, "highest_polar_longitudinal_frequency_cm-1": 1575, "lines": [{"frequency_cm-1": -133, "symmetry": "A2g", "relative_intensity": null, "raman_active": false, "kinetic_energy": "O 100%", "motion": "turns CO₃ groups"}, {"frequency_cm-1": -107, "symmetry": "B1u", "relative_intensity": null, "raman_active": false, "kinetic_energy": "O 100%", "motion": "turns CO₃ groups"}, {"frequency_cm-1": 89, "symmetry": "B1g", "relative_intensity": null, "raman_active": false, "kinetic_energy": "Na 90%"}, {"frequency_cm-1": 101, "symmetry": "A2u (∥ c)", "relative_intensity": 3, "raman_active": false, "kinetic_energy": "Na 84%"}, {"frequency_cm-1": 107, "symmetry": "E2g", "relative_intensity": null, "raman_active": true, "kinetic_energy": "Na 52%, O 38%"}, {"frequency_cm-1": 129, "symmetry": "E1g", "relative_intensity": null, "raman_active": true, "kinetic_energy": "O 100%", "motion": "turns CO₃ groups"}, {"frequency_cm-1": 131, "symmetry": "E1u (⊥ c)", "relative_intensity": 9, "raman_active": false, "kinetic_energy": "Na 77%, O 19%"}, {"frequency_cm-1": 132, "symmetry": "E2u", "relative_intensity": null, "raman_active": false, "kinetic_energy": "O 73%, Na 27%", "motion": "turns CO₃ groups"}, {"frequency_cm-1": 145, "symmetry": "E2g", "relative_intensity": null, "raman_active": true, "kinetic_energy": "Na 48%, O 43%"}, {"frequency_cm-1": 236, "symmetry": "E2u", "relative_intensity": null, "raman_active": false, "kinetic_energy": "Na 73%, O 27%"}, {"frequency_cm-1": 239, "symmetry": "B1g", "relative_intensity": null, "raman_active": false, "kinetic_energy": "O 70%, C 20%", "motion": "shifts CO₃ groups"}, {"frequency_cm-1": 253, "symmetry": "E1u (⊥ c)", "relative_intensity": 10, "raman_active": false, "kinetic_energy": "Na 79%, O 18%"}, {"frequency_cm-1": 256, "symmetry": "A2u (∥ c)", "relative_intensity": 5, "raman_active": false, "kinetic_energy": "Na 73%, O 22%"}, {"frequency_cm-1": 295, "symmetry": "B2u", "relative_intensity": null, "raman_active": false, "kinetic_energy": "Na 100%"}, {"frequency_cm-1": 693, "symmetry": "E1u (⊥ c)", "relative_intensity": 0, "raman_active": false, "kinetic_energy": "O 90%", "motion": "bends CO₃ groups"}, {"frequency_cm-1": 697, "symmetry": "E2g", "relative_intensity": null, "raman_active": true, "kinetic_energy": "O 91%", "motion": "bends CO₃ groups"}, {"frequency_cm-1": 868, "symmetry": "A2u (∥ c)", "relative_intensity": 1, "raman_active": false, "kinetic_energy": "C 80%, O 20%", "motion": "bends CO₃ groups"}, {"frequency_cm-1": 876, "symmetry": "B1g", "relative_intensity": null, "raman_active": false, "kinetic_energy": "C 79%, O 21%", "motion": "bends CO₃ groups"}, {"frequency_cm-1": 1108, "symmetry": "B2u", "relative_intensity": null, "raman_active": false, "kinetic_energy": "O 100%", "motion": "stretches C–O symmetrically"}, {"frequency_cm-1": 1108, "symmetry": "A1g", "relative_intensity": null, "raman_active": true, "kinetic_energy": "O 100%", "motion": "stretches C–O symmetrically"}, {"frequency_cm-1": 1444, "symmetry": "E2g", "relative_intensity": null, "raman_active": true, "kinetic_energy": "C 72%, O 28%", "motion": "stretches C–O antisymmetrically"}, {"frequency_cm-1": 1462, "symmetry": "E1u (⊥ c)", "relative_intensity": 100, "raman_active": false, "kinetic_energy": "C 72%, O 28%", "motion": "stretches C–O antisymmetrically"}]}}, "ground_state": {"method": "r²SCAN", "program": "dft", "energy_above_hull_meV_per_atom": 27, "magnetic_order": "none"}, "notes_on_the_results": {"notes": ["No line or strength counts as a value, since the structure is unstable.", "The Born charges, as means over directions and each element's atoms, are 1.10 for Na, 1.92 for C and −1.37 for O. A line's dipole needn't follow from the mean Born charges, since their principal values run from 0.14 to 2.80 for C and from −2.27 to −0.77 for O.", "An imaginary frequency means that in r²SCAN the crystal would distort along that vibration. Moving the atoms along the vibration at 133i cm⁻¹ would lower the space group to P6_3/m.", "The remaining notes are on the crystal's structure and ground state.", "The crystal lies 27 meV per atom above another structure of this formula, one built by analogy with a form of K₂CO₃, in space group P2_1/c."]}, "run_times": {"this_property": ["r²SCAN DFPT Γ-point phonons, permittivity and Born charges with their ground state (12 atoms, 100 k-points, further k-points of its own for the field's response): 10 s on 16 vCPUs (AMD EPYC)."]}}